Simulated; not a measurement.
{"formula": "ZrRu2", "space_group": "Fd-3m", "property": "altermagnetism and spin splitting", "method": {"name": "r²SCAN", "program": "dft", "known_error": "Its classing of a given order agreed with a second analysis for all 137 antiferromagnets in our tests, so it is as sure as the calculated order and structure."}, "caution": "The crystal's structure or ground state is in some doubt; see the notes after the results.", "structure": {"origin_choice": 2, "cell": {"a": 7.326}, "sites": [["Zr", "8a", 0.125, 0.125, 0.125], ["Ru", "16d", 0.5, 0.5, 0.5]], "relaxed_in": "r²SCAN", "starting_structure": "a calculated one from the Open Quantum Materials Database"}, "values": {"is_altermagnet": false, "largest_spin_moment_within_a_sphere_μB": 0.28}, "ground_state": {"method": "r²SCAN", "program": "dft", "energy_above_hull_meV_per_atom": 114, "magnetic_order": "antiferromagnetic", "kind_of_order_is_decided_in_this_method": false}, "notes_on_the_results": {"notes": ["In the calculated order, spins are parallel out to 2.59 Å, and opposed in half of the Ru–Ru pairs at 4.49 Å and in half at 5.18 Å. The real crystal's pattern can be another.", "It isn't an altermagnet, since a translation takes one spin's atoms to the other's, which makes the two spins' bands the same at every k-point. None of the orders that were searched is one.", "The remaining notes are on the crystal's structure and ground state.", "Another structure of this formula, a measured one (COD 1539261) in space group P6_3/mmc, lies 34 meV per atom below the crystal.", "The magnetic order is undecided, since the lowest states are too close to rank with confidence. DFT often gives a metal weak moments that the real one lacks, so this one's may not be real.", "In its magnetic order, a distortion strains the crystal by up to 0.2%, which is averaged out in the structure that is given."]}}